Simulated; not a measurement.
{"formula": "La2Pt15Au2", "space_group": "R-3m", "property": "optical response and colour of a metal", "method": {"name": "r²SCAN", "program": "dft", "known_error": "In our tests on 21 metals, its reflectance near 633 nm missed the measured one by 4 percentage points in the median, but by 19 to 28 in copper, TiN and AuAl₂, and in an earlier test by 38 in VN."}, "notes": ["The spectrum is that of independent particles, without local fields or spin–orbit coupling. The free electrons' damping isn't calculated, but taken as 0.1 eV. The transitions between bands are smeared by 0.1 eV, and their lifetimes, which would smooth peaks and dips, are left out.", "A reflectance is a flat surface's at normal incidence, and the colour is that of its mirror reflection in daylight. They and ε are means over polarisations. The film is free-standing and has that mean ε, and the sunlight is AM1.5G. The sphere is far smaller than the wavelength, and a value for a range is a mean over photon energy.", "r²SCAN misplaces the f levels of La, so the transitions from or to them are unreliable.", "The lowest plasmon is taken as the first energy at which ε₁ rises through zero with an ε₂ under 2, or under 5 if that zero is sharp. The strongest peak of energy loss can lie far higher. Over 8 eV ε₁ often grazes zero, so the plasmon can be many eV wide, and another zero could have counted. Its energy hasn't been tested against measurement."], "structure": {"cell": {"a": 9.354, "c": 13.302}, "sites": [["La", "6c", 0, 0, 0.3431], ["Pt", "9d", 0.5, 0, 0.5], ["Pt", "18f", 0.3129, 0, 0], ["Pt", "18h", 0.1643, 0.8357, 0.4915], ["Au", "6c", 0, 0, 0.1035]], "relaxed_in": "r²SCAN", "starting_structure": "a calculated one from the Alexandria database"}, "values": {"unscreened_plasma_energy_of_free_electrons_eV": 3.49, "least_unscreened_plasma_energy_over_polarisations_eV": 3.3, "polarisation_of_plasmon_and_onset": "along c", "lowest_plasmon_eV": 23.15, "interband_onset_eV": null, "reflectance_percent": {"450 nm": 58, "550 nm": 59, "633 nm": 62, "650 nm": 63}, "permittivity_at_633_nm": {"ε1": -6.4, "ε2": 21}, "interband_ε2": {"0.5 eV": 150, "0.75 eV": 62, "1 eV": 45, "1.25 eV": 39, "1.5 eV": 29, "2 eV": 21, "3 eV": 16, "5 eV": 6.7}, "plasmonic_quality_−ε1/ε2_at_633_nm": 0.3, "colour_CIELAB": {"L*": 82, "a*": 1, "b*": 2, "C*": 2}, "sunlight_absorbed_by_an_opaque_piece_percent": 34, "daylight_through_a_10_nm_film_percent": 21, "width_of_hyperbolic_range_eV": 0.0, "absorption_of_a_small_sphere_in_water_um2_per_um3": {"400 to 700 nm": 14, "700 to 1350 nm": 4.2}, "mean_interband_ε2_from_800_to_2500_nm": 55}, "ground_state": {"method": "r²SCAN", "program": "dft", "energy_above_hull_meV_per_atom": 35, "magnetic_order": "none"}, "notes_on_the_results": {"notes": ["The free electrons' plasma energy is 3.49 eV (3.3 across c and 3.8 along c). The plasmon is given for light polarised along c, where the crystal conducts best. That polarisation's ε₁ first rises through zero at 6.89 eV, but with an ε₂ of 3.5 that is too damped to count as a plasmon. With such a loss a zero counts only if its width is under a fifth of its energy, and this one's width is 2.92 eV. The lowest zero that is sharp, or has little loss, is the plasmon at 23.15 eV.", "For light polarised along c, the ε₂ of the transitions between bands is already over 1 at 0.3 eV, the lowest energy that is looked at, so no onset is given. A clear window, in which it stays under 1 just above the plasmon, is looked for only where the plasmon lies under 5 eV.", "At 633 nm, by axis, ε is −0.88 + 23i across c and −17 + 18i along c. Depending on the polarisation, it reflects 56% across c and 74% along c, a contrast of 17 points by the unrounded values.", "The absorption of a small sphere of it in water has no strong, clear peak between 0.5 and 5 eV, but rises to 79 μm² per μm³ by 5 eV. The sphere's plasmon needs ε₁ near −3.5 and a small ε₂.", "From 6.89 eV to 7.74 eV, ε₁ is negative for one polarisation and positive for another, and that is the widest of several such stretches. But to count as hyperbolic it has to be larger in size than ε₂ in both, and no such range is 0.05 eV wide. Within that stretch it comes nearest at 7.24 eV, where ε is −0.48 + 3.9i across c and 0.52 + 3.8i along c."]}, "run_times": {"this_property": ["r²SCAN single point with independent-particle optics (19 atoms, 200 k-points, 364 bands, k·p interpolation between the k-points): 10 min on 4 vCPUs (Intel Xeon)."]}}